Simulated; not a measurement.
{"formula": "Mn2PuO6", "space_group": "Pnnm", "property": "band gap", "method": {"name": "HSE06, without phonons or spin–orbit coupling", "program": "dft", "known_error": "We have no test on such magnets, and in our tests on four magnetic dioxides of actinides HSE06 missed the measured gap by 0.3 eV on average."}, "notes": ["HSE06 can hold up moments and open a false gap in a compound that is really a metal, as many with one d electron or a mixed valence are.", "Spin–orbit coupling, which is left out, splits a partly filled f shell, and may change this gap markedly.", "The remaining notes are on the crystal's structure and ground state.", "A partly filled 5f shell has several states in r²SCAN, and a calculation can end in one that is up to 0.1 eV per atom above the lowest, with another gap and another ranking of the magnetic orders.", "r²SCAN puts the filled 5f levels of plutonium too high and the empty ones too low, so the real gap may be much wider than r²SCAN's, as it was by 1.5 to 2 eV in our tests of three dioxides.", "r²SCAN+U can choose the wrong magnetic order, or give one to a crystal that really has none."], "caution": "The crystal's structure or ground state is in some doubt; see the notes after the results.", "values": {"band_gap_eV": 1.27, "gap_type": "direct", "valence_top_at": "Γ", "conduction_bottom_at": "Γ", "least_direct_gap_eV": 1.27, "band_gap_with_spin_orbit_eV": null, "sizes_of_the_largest_moments_within_atomic_spheres_μB": {"Mn": 3.35, "Pu": 2.03, "O": 0.11}}, "structure": {"cell": {"a": 4.719, "b": 5.092, "c": 9.195}, "sites": [["Mn", "4e", 0, 0, 0.2002], ["Pu", "2c", 0, 0.5, 0], ["O", "4g", 0.2038, 0.1864, 0], ["O", "8h", 0.2282, 0.6942, 0.1754]], "relaxed_in": "r²SCAN+U (U = 1.7 eV on Mn)", "starting_structure": "a calculated one from the Alexandria database"}, "ground_state": {"method": "r²SCAN+U", "program": "dft", "energy_above_hull_meV_per_atom": 171, "band_gap_eV": 0.16, "band_gap_with_spin_orbit_eV": 0.2, "magnetic_order": "ferromagnetic"}, "notes_on_the_results": {"notes": ["Both edges belong to the majority spin.", "HSE06 with spin–orbit coupling isn't set up here for magnets. The change that the coupling makes in r²SCAN+U would leave a gap of 1.30 eV, but what it does to this partly filled shell there needn't hold in HSE06.", "The remaining notes are on the crystal's structure and ground state.", "The ground state's moments on plutonium are the spins alone, without the orbital moments that spin–orbit coupling brings. The real moments on plutonium, and their order, may be quite different, or they may vanish."]}, "run_times": {"this_property": ["HSE06 single point with band energies, 3 runs (18 atoms, 32 k-points, spin-polarised): from 3.1 min (bands at 1 k-point) to 4.9 min (bands at 4 k-points) on 16 vCPUs (Intel Xeon), summing to 11 min.", "PBEsol+U single point, 2 runs (18 atoms, 18 k-points, spin-polarised): 25 to 34 s each on 4 vCPUs (Intel Xeon).", "PBEsol+U search for the lowest filling of the orbitals (18 atoms, 18 k-points, spin-polarised, light settings): 45 s on 4 vCPUs (Intel Xeon).", "Together these used 3.1 vCPU-hours."]}}